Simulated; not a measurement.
{"formula": "Ba3Pu4O12", "space_group": "Im-3", "property": "magnetic ground state among collinear orders", "method": {"name": "r²SCAN", "program": "dft", "known_error": "On compounds of Ce, Yb and the actinides in our tests, it told rightly whether a magnet has a net moment or is an antiferromagnet in 29 of 41, and gave moments to 30 of 43 that have no magnetic order."}, "notes": ["The moments are spins alone, and a site's is that within a sphere whose radius is about 0.4 of its atom's shortest bond.", "The values with spin–orbit coupling rest on a further run, with no atom moved and the spins started along c. All the others leave it out. A small change in an actinide's spin doesn't show that the coupling matters little.", "A partly filled 5f shell has several states in r²SCAN, and a calculation can end in one that is up to 0.1 eV per atom above the lowest, with another gap and another ranking of the magnetic orders.", "The moments on plutonium are the spins alone, without the orbital moment, which opposes the spin and is usually as large or larger. The real moments on plutonium, and their order, may be quite different, or they may vanish.", "r²SCAN puts the filled 5f levels of plutonium too high and the empty ones too low, so the real gap may be much wider than r²SCAN's, as it was by 1.5 to 2 eV in our tests of three dioxides.", "With spin–orbit coupling a gap in r²SCAN is usually too narrow, so it needn't be nearer the real one than the gap without."], "caution": "Some of these results are doubtful; see the notes after them.", "values": {"magnetic_order": "antiferromagnetic", "kind_of_order_is_decided_in_this_method": true, "net_moment_μB_per_formula_unit": 0.0, "site_moments_μB": {"Pu": [3.46, -3.46, 2.8, -2.8], "O": [0.07, -0.07, 0.0]}, "with_spin_orbit": {"sizes_of_spin_moments_μB": {"Pu": {"from": 2.6, "to": 3.27}}, "net_spin_moment_μB_per_formula_unit": 0.11}, "without_it_on_the_same_k_points": {"sizes_of_spin_moments_μB": {"Pu": {"from": 2.8, "to": 3.46}}, "net_spin_moment_μB_per_formula_unit": 0.0}, "list_of_orders_from_another_structure_or_filling": [{"order": "the ground state's order (spins opposed in 2/3 of the Pu–Pu pairs at 4.33 Å, all at 6.09 Å and half at 6.13 Å)", "energy_meV_per_magnetic_atom": -10.0}, {"order": "spins opposed in 1/3 of the Pu–Pu pairs at 4.33 Å, none at 6.09 Å and all at 6.13 Å", "energy_meV_per_magnetic_atom": -6.4}, {"order": "parallel spins", "energy_meV_per_magnetic_atom": 0}, {"order": "spins opposed in 1/3 of the Pu–Pu pairs at 4.33 Å, all at 6.09 Å and half at 6.13 Å", "energy_meV_per_magnetic_atom": 1.7}, {"order": "spins opposed in all of the Pu–Pu pairs at 4.33 Å, none at 6.09 Å and none at 6.13 Å", "energy_meV_per_magnetic_atom": 11.0}]}, "structure": {"cell": {"a": 8.664}, "sites": [["Ba", "6b", 0, 0.5, 0.5], ["Pu", "8c", 0.25, 0.25, 0.25], ["O", "24g", 0, 0.2427, 0.2788]], "relaxed_in": "r²SCAN", "starting_structure": "a calculated one from the Alexandria database"}, "ground_state": {"method": "r²SCAN", "program": "dft", "energy_above_hull_meV_per_atom": 56}, "notes_on_the_results": {"notes": ["By their coarse meshes of k-points, the list's energies can be several meV off.", "The runs in the list of orders had another structure, spin state or filling of the orbitals than the ground state, so their energies don't measure the coupling of its spins.", "Spins are opposed in 2/3 of the Pu–Pu pairs at 4.33 Å and in 2/3 at 6.13 Å. The spins form alternating (110) layers, 3.1 Å apart. The pairs that O bridges at over 140° are Pu–O–Pu at 4.33 Å (166°), 2/3 opposed.", "This is the lowest state found from 20 collinear starts. The list's distances and energies, per Pu, are from rougher runs with fewer k-points, on one structure close to the final one. With the two compared states relaxed and with the full k-points, this state lies 8.3 meV per Pu below parallel spins. The list leaves out further states, from −2.7 up.", "Parallel spins gain 94 meV per Pu on leaving the crystal's symmetry, under which the electrons share a degenerate level's orbitals equally. That comes from filling some of those orbitals rather than others, together with the distortion, and mostly from the filling if the atoms hardly move. The comparison of the orders allows for it.", "Spin–orbit coupling, which the search of orders leaves out, splits an f shell's levels by itself, so the real crystal may gain nothing by distorting.", "A distortion to a lower symmetry strains the crystal by up to 0.6% and shifts atoms by up to 0.06 Å, which is averaged out in the structure that is given. Before that averaging, half of Pu has 6 O (2 at 2.12, 2 at 2.13 and 2 at 2.18 Å) and half has 6 O (2 at 2.19, 2 at 2.23 and 2 at 2.24 Å)."]}}